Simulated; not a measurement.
{"formula": "Mn3Pd20P6", "space_group": "Fm-3m", "property": "magnetic ground state among collinear orders", "method": {"name": "r²SCAN", "program": "dft", "known_error": "On metals of V to Ni other than oxides and halides in our tests, it told rightly whether a magnet has a net moment or is an antiferromagnet in 82 of 96, made strong magnets' net moments 14% too large on average, and gave moments to 13 of 22 that have no magnetic order. Its competing phases and elements may have used one too. Put on one zero, their energies agreed within 0.13 meV per atom in nine of ten, but about one magnetic run in fifty ended in another state."}, "notes": ["The moments are spins alone, and a site's is that within a sphere whose radius is about 0.4 of its atom's shortest bond.", "A label such as Mn1 counts that element's sites, in the structure's order.", "Moments that are too large can reverse the polarisation's sign, as they do in iron.", "In our tests r²SCAN made most magnetic metals' net moments too large, a few by over half. A weak moment can be several times too large, and even a large one may not be real."], "caution": "Some of these results are doubtful; see the notes after them.", "values": {"magnetic_order": "ferrimagnetic", "kind_of_order_is_decided_in_this_method": false, "net_moment_μB_per_formula_unit": 4.7, "magnetisation_T": 0.13, "site_moments_μB": {"Mn1": 4.41, "Mn2": [4.46, -4.46], "Pd1": [0.05, -0.05]}, "spin_polarisation_at_fermi_level_percent": -8, "list_of_orders": [{"order": "the ground state's order (spins opposed in half of the Mn1–Mn2 pairs at 5.20 Å and all of the Mn2–Mn2 pairs at 6.00 Å)", "energy_meV_per_magnetic_atom": -0.1}, {"order": "parallel spins", "energy_meV_per_magnetic_atom": 0}, {"order": "spins opposed in half of the Mn1–Mn2 pairs at 5.20 Å and 2/3 of the Mn2–Mn2 pairs at 6.00 Å", "energy_meV_per_magnetic_atom": 4.4}, {"order": "spins opposed in all of the Mn1–Mn2 pairs at 5.20 Å and none of the Mn2–Mn2 pairs at 6.00 Å", "energy_meV_per_magnetic_atom": 5.3}]}, "structure": {"cell": {"a": 11.998}, "sites": [["Mn", "4a", 0, 0, 0], ["Mn", "8c", 0.25, 0.25, 0.25], ["Pd", "32f", 0.3819, 0.3819, 0.3819], ["Pd", "48h", 0, 0.1713, 0.1713], ["P", "24e", 0.2649, 0, 0]], "relaxed_in": "r²SCAN", "starting_structure": "a calculated one from the Materials Project"}, "ground_state": {"method": "r²SCAN", "program": "dft", "energy_above_hull_meV_per_atom": 2}, "notes_on_the_results": {"notes": ["By their coarse meshes of k-points, the list's energies can be several meV off.", "The polarisation is averaged over about 0.1 eV, and is negative since it favours the minority spin.", "The magnetic order is undecided, since the lowest states are too close to rank with confidence. One of them has a net moment of 14.5 μB per formula unit, and the values are for another. Spins are opposed in half of the Mn1–Mn2 pairs at 5.20 Å and in all of the Mn2–Mn2 pairs at 6.00 Å.", "This is the lowest state found from seven collinear starts. The list's distances and energies, per Mn, are from rougher runs with fewer k-points, on the structure relaxed from parallel spins. With the full k-points, and relaxed only where that promised a gain, this state lies 0.3 meV per Mn below parallel spins. Relaxing this order promised next to no gain, so its structure is the one to which the parallel start relaxed. The list leaves out further states, from +5.2 up."]}}